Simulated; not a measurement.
{"formula": "Nd2MgTiO6", "space_group": "P2_1/c", "property": "electronic permittivity and Born charges", "method": {"name": "HSE06 perturbation theory, with the ions held, on the structure from r²SCAN", "program": "our DFT code", "known_error": "In our tests of HSE06 on 19 crystals without moments, the electronic permittivity was typically 2% from the measured one, and at worst 35% too low, but no tested crystal had 4f in the core."}, "notes": ["The indices and the reflectance, at normal incidence, hold well below the gap and above the vibrations, and the polarisability is by Clausius and Mossotti's relation. A single permittivity is a mean over directions, and the single index and the reflectance follow from the mean electronic permittivity. The principal indices are listed lowest first, and the birefringence is their spread.", "Tensors have x along a and y in the plane of a and b, and a Born tensor is that of the atom at its site's listed position, with a row for each direction of the field. An element's sites are numbered in the structure's order.", "The structure's stability wasn't tested in HSE06.", "The remaining notes are on the crystal's structure and ground state.", "Nd is calculated as trivalent, with its 4f electrons held in the core, so their moment and levels are left out. Its PAW file is pslibrary's, regenerated with an added f projector that was set by agreement with VASP.", "The gap in r²SCAN is usually too narrow, but the 4f levels that are left out, above all Pr's and Tb's, can really lie inside a wide gap, and make the real one narrower still."], "caution": "Some of these results are doubtful; see the notes after them.", "values": {"electronic_permittivity": 4.38, "refractive_index": 2.09, "principal_refractive_indices": [2.073, 2.095, 2.113], "birefringence": 0.04, "reflectance_below_the_gap": 0.125, "electronic_polarisability_Å3_per_formula_unit": 15.1, "electronic_permittivity_tensor": [[4.45, 0, 0.05], [0, 4.39, 0], [0.05, 0, 4.31]], "born_charges_e": [{"site": "Nd", "mean": 4.01, "tensor": [[4.19, 0.26, 0.18], [0.1, 4.02, 0.07], [-0.11, 0.26, 3.82]]}, {"site": "Mg", "mean": 2.4, "tensor": [[2.37, 0.14, -0.18], [-0.04, 2.44, 0.06], [0.1, 0.06, 2.4]]}, {"site": "Ti", "mean": 5.03, "tensor": [[5.06, -0.03, -0.18], [0.43, 4.97, -0.22], [0.46, 0.01, 5.06]]}, {"site": "O1", "mean": -2.56, "tensor": [[-2.98, 0.36, -0.15], [0.33, -2.44, 0.17], [-0.26, 0.09, -2.26]]}, {"site": "O2", "mean": -2.58, "tensor": [[-2.38, -0.35, -0.32], [-0.41, -3.11, -0.41], [-0.35, -0.4, -2.25]]}, {"site": "O3", "mean": -2.58, "tensor": [[-2.54, 0.28, 0.47], [0.25, -2.17, 0.2], [0.44, 0.2, -3.05]]}]}, "structure": {"cell": {"a": 5.462, "b": 5.613, "c": 9.507, "beta": 125.05}, "sites": [["Nd", "4e", 0.2374, 0.051, 0.7493], ["Mg", "2a", 0, 0, 0], ["Ti", "2d", 0.5, 0, 0.5], ["O", "4e", 0.1683, 0.1997, 0.4545], ["O", "4e", 0.2527, 0.7137, 0.4516], ["O", "4e", 0.345, 0.0254, 0.2567]], "relaxed_in": "r²SCAN", "starting_structure": "a calculated one from the Open Quantum Materials Database"}, "ground_state": {"method": "r²SCAN", "program": "our DFT code", "energy_above_hull_meV_per_atom": 0, "magnetic_order_without_4f_moments": "none"}, "notes_on_the_results": {"notes": ["The field's k-mesh was a little too coarse. So HSE06's response is corrected by two thirds of the change that r²SCAN shows from that mesh to a converged one, since HSE06's electronic permittivity changed by about that share in our tests. Uncorrected, the mean electronic permittivity is 4.34."]}, "run_times": {"this_property": ["Our DFT code, HSE06 single point (20 atoms, 12 k-points): 43 s on 16 vCPUs (Intel Xeon).", "Our DFT code, HSE06 DFPT permittivity and Born charges with their ground state (20 atoms, 12 k-points): 6.4 min on 16 vCPUs (Intel Xeon).", "Our DFT code, r²SCAN DFPT permittivity and Born charges with their ground state, 2 runs (20 atoms): 45 s (12 k-points) and 2.0 min (36 k-points, 144-point k-mesh for the field's response in a reduced basis) on 16 vCPUs.", "Together these used 2.6 vCPU-hours."]}}